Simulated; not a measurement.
{"step": "Ir(C2H4)2(acac)* → Ir(C2H4)2* + acac*", "covered_by": "Al*, 8 in the cell, or 4.4 a nm²", "abbreviations": {"acac": "acetylacetonate, C5H7O2"}, "face": "Ir(211)", "about": "Part of a network of reactions for the thermal atomic layer deposition of Ir on itself. The slab was cut from the crystal at rev-vdW-DF2's lattice (a = 3.859 Å), and is 8.5 Å thick, with its lowest 50% of atoms held. It has (111) terraces three atoms wide, between (100) steps. In rev-vdW-DF2's tests of this slab with Cl, CO and an adatom, a finer k-mesh than the energies' moved an energy of adsorption by up to 0.008 eV (0.4%), a wider cell (where the site was the same) by 0.009 eV (0.5%), and more held layers by 0.02 eV (1.2%), where the percentages are of those energies' mean size.", "method": "Plane-wave PAW DFT in our DFT code. rev-vdW-DF2 made the structures and vibrations, from starts that learned potentials proposed, and r²SCAN+rVV10, optB88-vdW and RPBE are single points on those structures. optB88-vdW is close kin to rev-vdW-DF2, so their agreement shows little. RPBE has no dispersion, so it binds large fragments too weakly, to the slab and to each other. A star marks what is adsorbed. Energies are electronic, with no zero-point energy unless they say so. PET-MAD ran with D3 dispersion. The slab is Ir120, with its lowest 60 atoms held, in a cell of 1.82 nm² by 27.5 Å, with a dipole correction. Its k-mesh is 2×2 shifted for structures and 2×2 shifted for energies, which are extrapolated from a Gaussian smearing of 0.2 eV. Each energy had a search for lower electronic states. rev-vdW-DF2's also tested for a magnet, and the other methods have spin only where it found one. In a bond or a structure the slab's atoms are marked (s) and the layer's (l), and z is from the slab's highest atom under the layer alone. Atoms count as bonded within 1.22 times the sum of their covalent radii plus 0.1 Å, and hollows of different stacking aren't told apart. Wavenumbers are with the slab held still, so by the reduced mass the stretch of a bond to one of its atoms is too low, by up to about half where that atom is much the lighter. The layer is held still too, so the stretch of a heavy atom's bond to one of its light atoms can be several times too low. The layer serves as the surface. Its atoms stay near their places in the lowest arrangement found in which all touch the slab, and none of the slab's moves by over about 1.8 Å. Each energy is taken against that layer alone. Whatever the equation names is added to the whole layer. Whether such a layer would form, or last at a process's temperature, isn't tested here. Each reactant and product is at its lowest found, in a cell of its own with the whole layer.", "the_layer_alone_in_rev-vdW-DF2": {"copies_by_their_bonds": {"Al to 5 Ir": 8}, "contacts_of_bonding_length_between_copies": {"Al–Al": 6}}, "search": "The learned potential PET-MAD began 32 scans, and refined the lowest. Another search began from a low pose of Ir(C2H4)2(acac)* that DFT had relaxed. DFT tried only the lowest few paths, and a lower one may exist. Moves between sites are taken to be faster than the step.", "known_errors": ["Against 15 barriers of small molecules on Ru, Rh, Ir and NiAl, derived from measurements (three are those of functionals that match molecular beams, one of them RPBE), the mean absolute error was 0.41 eV (46% of the mean size) in rev-vdW-DF2, 0.50 (55%) in r²SCAN+rVV10, 0.35 (39%) in optB88-vdW and 0.16 (18%) in RPBE. On average rev-vdW-DF2 put the 7 from the gas 0.56 eV (77%) too low, the 5 splittings on the surface 0.29 eV (31%) too low and the 3 recombinations 0.28 eV (22%) too high. In rev-vdW-DF2, 29 differences between them of over 0.2 eV (0.87 on average) were 58% off, and 86% had the right sign. So rev-vdW-DF2 missed our pass mark (0.2 eV and 25%, with differences under 50% off and 85% right in sign). RPBE met it. Trends between faces are barely tested. No measured case had a halogen, a precursor or a large ligand, or was on Mo or a silicide.", "In all 26 whole reactions that were checked against tabulated enthalpies (of metal halides, carbonyls and RuO₄), all four methods put the way from the gaseous precursor to the film too far uphill, by a mean 1.6 to 1.9 eV a molecule (47% to 57% of the mean size). Their spread doesn't show this error, and how it's shared among the steps is unknown.", "That check is of clean faces. Among spectators only two values were checked, water's binding among O on Ru and CO's barrier to burning among O on Rh (with 0.44 of a layer, against the measured 0.5), and the mean absolute error was 0.18 eV (20% of the mean size) in rev-vdW-DF2, 0.33 (37%) in r²SCAN+rVV10, 0.18 (21%) in optB88-vdW and 0.27 (30%) in RPBE. These are too few for a pass.", "A lower arrangement may exist. A fragment that is no step's reactant has seldom had such a start.", "Of 161 random states and tops on covered faces, a search twice as long from another seed found one lower by over 0.1 eV for 29 (18%), by 1.12 eV at most, and only a higher one for 25. It found one for 1 of the 2 that had none.", "In 14 random cases with no spin in the narrower cells, VASP's r²SCAN+rVV10 gave the saddles' heights over their two ends within 0.008 eV of this program's on average (1.0% of their mean size), and 0.04 eV at worst."], "outcome": "The top is a saddle that was converged on DFT's forces, with a negative curvature along its mode. DFT relaxations from its two sides gave the structures before and after it. Those could stop at 0.05 eV/Å, so either may be a shelf and no true minimum.", "top_above_the_reactants_eV": {"covered": {"rev-vdW-DF2": 0.32, "r²SCAN+rVV10": 0.35, "optB88-vdW": 0.34, "RPBE": 0.51, "range": "0.19 eV, 50% of their mean size (0.03 eV without RPBE)"}}, "top_above_the_free_molecule_eV": {"covered": {"rev-vdW-DF2": -3.28, "r²SCAN+rVV10": -3.9, "optB88-vdW": -3.26, "RPBE": -0.44, "range": "3.46 eV, 127% of their mean size (0.64 eV without RPBE)", "signs": "agree"}, "clean": {"rev-vdW-DF2": -3.16, "r²SCAN+rVV10": -3.75, "optB88-vdW": -3.17, "RPBE": -0.71}}, "rise_of_the_top_from_the_clean_face_eV": {"rev-vdW-DF2": -0.12, "r²SCAN+rVV10": -0.16, "optB88-vdW": -0.08, "RPBE": 0.28, "range": "0.44 eV, 275% of their mean size (0.08 eV without RPBE)", "signs": "differ, but only by RPBE's"}, "rates": {"about": "By transition-state theory, at kT/h over the highest in free energy of the top and the two sides, with no tunnelling, diffusion or count of equivalent paths. Where two fragments meet, a constant is per site, and is to be multiplied by both coverages. The adsorbate's atoms vibrate harmonically on a rigid slab, with imaginary modes and those under 50 cm⁻¹ raised to that, which understates the entropy of what is loosely bound. They leave out the layer's own vibrations and the entropy of its arrangements. The products apart have no energy here, so no rise to them is counted.", "°C": [200, 300, 400], "forward": {"rev-vdW-DF2_zero_point_change_to_the_top_eV": -0.03, "rev-vdW-DF2_prefactor_over_the_top_at_300_°C_per_s": "2.0e+12", "log10_rate_constant_per_s": {"rev-vdW-DF2": [9.2, 9.7, 10.1], "r²SCAN+rVV10": [8.8, 9.4, 9.9], "optB88-vdW": [8.9, 9.5, 9.9], "RPBE": [7.1, 8.0, 8.7], "range": [2.1, 1.7, 1.4], "range_without_RPBE": [0.4, 0.3, 0.2]}}, "from_the_gas": {"about": "Of an ideal gas that is trapped at every collision, and then either leaves or takes this step, on 15 sites a nm².", "collisions_per_site_and_s_at_10_Pa": [4300.0, 3900.0, 3600.0], "log10_chance_per_collision": {"rev-vdW-DF2": [0.0, 0.0, 0.0], "r²SCAN+rVV10": [0.0, 0.0, 0.0], "optB88-vdW": [0.0, 0.0, 0.0], "RPBE": [-4.0, -4.8, -5.3], "range": [4.0, 4.8, 5.3], "range_without_RPBE": [0.0, 0.0, 0.0]}}}, "in_rev-vdW-DF2": {"apart": {"Ir(C2H4)2(acac)*": "Ir to 1 Al and 1 Ir; C to 1 Al; C to 1 Ir (×2); O to 1 Al; C to 1 Al and 1 Ir; O to 2 Al"}, "along_the_path": {"before": {"eV_against_the_top_on_the_structures_mesh": -0.31, "parting_Ir1–O19_Å": 2.18, "bonded": "Ir to 1 Al and 1 Ir; C to 1 Al; C to 1 Ir (×2); O to 1 Al; C to 1 Al and 1 Ir; O to 2 Al"}, "top": {"eV_against_the_top_on_the_structures_mesh": 0.0, "parting_Ir1–O19_Å": 2.31, "bonded": "Ir to 1 Al and 1 Ir; C to 1 Al; C to 1 Ir; O to 1 Al; C to 2 Ir; C to 1 Al and 1 Ir; O to 2 Al"}, "after": {"eV_against_the_top_on_the_structures_mesh": -1.93, "parting_Ir1–O19_Å": 3.95, "bonded": "Ir to 1 Al and 3 Ir; C to 1 Ir (×3); O to 1 Al; O to 2 Al"}}, "at_the_top": {"bonds_to_the_slab_Å": {"Ir1–Al(l)": [2.41], "Ir1–Ir(s)": [3.03], "C2–Al(l)": [2.48], "C18–Ir(s)": [2.1], "O19–Al(l)": [1.83], "C20–Ir(s)": [2.37, 2.44], "C22–Ir(s)": [2.11], "C22–Al(l)": [2.54], "O27–Al(l)": [1.9, 1.94]}, "own_bonds_Å": {"Ir1–C2": 2.14, "Ir1–C5": 2.18, "C2–C5": 1.44, "Ir1–C8": 2.17, "Ir1–C11": 2.21, "C8–C11": 1.41, "C14–C18": 1.51, "Ir1–O19": 2.31, "C18–O19": 1.42, "C18–C20": 1.47, "C20–C22": 1.46, "C22–C23": 1.51, "C22–O27": 1.46}, "bader_charge_e": -2.06, "bader_charges_e": {"Ir1": 0.03, "C2": -0.18, "C5": -0.11, "C8": -0.08, "C11": -0.1, "C14": 0.04, "C18": 0.4, "O19": -1.23, "C20": -0.12, "C22": 0.28, "C23": 0.04, "O27": -1.37}, "work_function_eV": {"the_layer_alone": 4.86, "with_it": 4.21}, "wavenumbers_cm-1": "42i 61 84 101 124 138 143 155 165 179 200 231 251 257 278 291 304 313 334 355 391 403 429 444 458 489 526 531 592 683 713 724 754 769 789 816 866 879 894 912 921 948 984 1001 1004 1008 1016 1036 1110 1138 1157 1181 1185 1210 1222 1344 1350 1369 1401 1406 1415 1419 1421 1433 1466 1479 2802 2912 2916 2973 2986 2998 3001 3022 3026 3027 3029 3055 3065 3090 3107", "structure_Å": "Ir1 0.00 0.00 1.75; C2 -0.13 1.86 2.79; H3 -0.43 2.82 2.31; H4 0.80 2.05 3.33; C5 -1.16 1.00 3.29; H6 -2.20 1.25 3.04; H7 -1.07 0.52 4.27; C8 1.12 -0.49 3.54; H9 0.87 -1.53 3.80; H10 0.97 0.23 4.34; C11 2.06 -0.23 2.52; H12 2.60 0.72 2.49; H13 2.59 -1.06 2.04; C14 -2.74 -1.81 2.96; H15 -3.75 -2.23 2.97; H16 -2.31 -1.85 3.98; H17 -2.81 -0.76 2.65; C18 -1.87 -2.60 2.01; O19 -0.50 -2.24 2.03; C20 -2.17 -4.03 1.97; H21 -3.16 -4.28 2.35; C22 -1.25 -5.16 2.00; C23 -1.51 -6.19 3.08; H24 -0.93 -7.11 2.90; H25 -2.57 -6.46 3.09; H26 -1.22 -5.77 4.06; O27 0.18 -4.85 1.89; Ir(s) 1.73 -0.51 -0.69; Al(l) -1.19 1.72 0.56; Ir(s) -2.47 -2.73 0.01; Al(l) 0.38 -3.27 0.80; Ir(s) -1.91 -5.46 0.01; Al(l) 0.62 -6.19 0.62"}}, "doubts": ["Some of these results are doubtful; see the notes after them."], "notes_on_the_results": {"doubts": ["In rev-vdW-DF2 3 of 5 starts of Ir(C2H4)2(acac)* didn't stay as they were. The lowest of those became Ir(C2H4)2* + acac*, 1.91 eV below the given state, which may be short-lived."]}, "run_times": ["a search for a fragment's layers with the learned potential PET-MAD (160 atoms): 3,839 s on 16 vCPUs (AMD EPYC).", "anneals by molecular dynamics, and relaxations with a learned potential, and not DFT (128 atoms): 118 s on one shared H100.", "relaxations with a learned potential, and not DFT (128 atoms): 1 s on one shared H100.", "rev-vdW-DF2 relaxation of a slab in our DFT code, 5 runs (128 atoms): 188 to 252 s each on 16 vCPUs (AMD EPYC, Intel Xeon).", "rev-vdW-DF2 single point on a slab in our DFT code, with a search for lower electronic states, 4 runs (128 to 155 atoms): 131 to 602 s each on 16 vCPUs (AMD EPYC, Intel Xeon).", "a search for a fragment's poses with the learned potential PET-MAD (155 atoms): 3,335 s on 16 vCPUs (Intel Xeon).", "a search for a step's saddles with the learned potential PET-MAD, 2 runs (155 atoms): 1,548 to 4,222 s each on 16 vCPUs (AMD EPYC).", "rev-vdW-DF2 search for a saddle and its ends in our DFT code, with the learned potential PET-MAD choosing the steps, 2 runs (155 atoms): 3,744 to 8,696 s each on 16 vCPUs (AMD EPYC).", "r²SCAN+rVV10 single point on a slab in our DFT code, with a search for lower electronic states, 2 runs (128 to 155 atoms): 359 to 596 s each on 16 vCPUs (Intel Xeon).", "optB88-vdW single point on a slab in our DFT code, with a search for lower electronic states, 2 runs (128 to 155 atoms): 69 to 109 s each on 16 vCPUs (AMD EPYC).", "RPBE single point on a slab in our DFT code, with a search for lower electronic states, 2 runs (128 to 155 atoms): 69 to 126 s each on 16 vCPUs (AMD EPYC).", "rev-vdW-DF2 force constants of an adsorbate by finite differences in our DFT code, 5 runs (155 atoms): 1,483 to 2,725 s each on 16 vCPUs (AMD EPYC, Intel Xeon)."]}